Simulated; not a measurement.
{"formula": "Cs2CoNpO6", "space_group": "I4/mmm", "property": "magnetic ground state among collinear orders", "method": {"name": "r²SCAN+U (U = 2.3 eV on Co)", "program": "dft", "known_error": "On oxides and halides with a U in our tests, it told rightly whether a magnet has a net moment or is an antiferromagnet in 158 of 184, missed measured ordered moments by 0.3 μB on average, and gave an order to 10 of 11 that really have none."}, "notes": ["The moments are spins alone, and a site's is that within a sphere whose radius is about 0.4 of its atom's shortest bond.", "The values with spin–orbit coupling rest on a further run, with no atom moved and the spins started along c. All the others leave it out.", "In our tests on oxides, the gap in r²SCAN with a U missed measured ones by 0.5 eV on average, and was about as often too wide as too narrow."], "caution": "Some of these results are doubtful; see the notes after them.", "structure": {"cell": {"a": 5.583, "c": 11.249}, "sites": [["Cs", "4d", 0, 0.5, 0.25], ["Co", "2a", 0, 0, 0], ["Np", "2b", 0, 0, 0.5], ["O", "4e", 0, 0, 0.3352], ["O", "8h", 0.2328, 0.2328, 0]], "relaxed_in": "r²SCAN+U (U = 2.3 eV on Co)", "starting_structure": "a calculated one from the Alexandria database"}, "values": {"magnetic_order": "antiferromagnetic", "kind_of_order_is_decided_in_this_method": true, "net_moment_μB_per_formula_unit": 0.0, "site_moments_μB": {"Co": [1.76, -1.76]}, "with_spin_orbit": {"sizes_of_spin_moments_μB": {"Co": 1.76}}, "without_it_on_the_same_k_points": {"sizes_of_spin_moments_μB": {"Co": 1.76}}, "list_of_orders": [{"order": "the ground state's order (spins opposed in all of the Co–Co pairs at 5.58 Å and half at 6.87 Å)", "energy_meV_per_magnetic_atom": -8.1}, {"order": "spins opposed in half of the Co–Co pairs at 5.58 Å and half at 6.87 Å", "energy_meV_per_magnetic_atom": -6.5}, {"order": "spins opposed in none of the Co–Co pairs at 5.58 Å and all at 6.87 Å", "energy_meV_per_magnetic_atom": 0.0}, {"order": "parallel spins", "energy_meV_per_magnetic_atom": 0}]}, "ground_state": {"method": "r²SCAN+U", "program": "dft", "energy_above_hull_meV_per_atom": 134}, "notes_on_the_results": {"notes": ["By their coarse meshes of k-points, the list's energies can be several meV off.", "Spins are opposed in all of the Co–Co pairs at 5.58 Å and in half at 6.87 Å. The spins form alternating (110) layers, 3.9 Å apart.", "This is the lowest state found from eight collinear starts. The list's distances and energies, per Co, are from rougher runs with fewer k-points, on the structure relaxed from parallel spins. With the full k-points, and relaxed only where that promised a gain, this state lies 8.0 meV per Co below parallel spins. Relaxing this order promised next to no gain, so its structure is the one to which the parallel start relaxed. The list leaves out the state without moments, which lies at +1766.", "The electrons with a U may settle in several states, and this is the lowest that a search found in this cell."]}}